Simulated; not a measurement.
{"material": "amorphous Al₂Ba₂O₅ on GaN", "family": "amorphous insulators on GaN and silicon carbide", "design": {"channel": "GaN", "host": "Al", "guest": "Ba", "share": 0.5, "nitrogen": 0}, "what": "one periodic stack of amorphous Al₂Ba₂O₅ and GaN(0001), with two interfaces", "formula": "Al24Ba24Ga120H18N120O69", "method": "Quenched from the melt with the learned potential PET-MAD, and partly relaxed in r²SCAN with the channel's inner planes held. The barriers use this stack's line-up, HSE06 edges for the channel, and dielectric-dependent PBE0 edges for the vibrating glass. The channel is two mirrored halves, whose backs are capped with hydrogen and face each other across a gap.", "check_against_measurements": {"summary": "Barriers for holes were compared with 18 photoemission values from three groups, mostly of simple oxides on GaN. A change of insulator within one group's values was 0.63 eV off, against 1.03 eV for predicting no change, but among the metal oxides alone it was hardly better than predicting no change. Barriers for electrons failed the same check (1.6 eV off, no better than no change), and oxynitrides, the interface's own dipole and the other properties are unchecked.", "properties": {"barrier for holes": {"bar": "missed, with an error in a change of 0.63 eV, where 0.5 was allowed and predicting no change gives 1.03", "least_change_taken_as_resolved": "0.65 eV"}}, "failed": {"barrier for electrons": "an error in a change of 1.63 eV, against a bar of 0.50 and 1.60 for predicting no change"}}, "known_limit": "Against 12 measured cases on GaN and SiC, ten of this method's conduction edges were within about 0.8 eV, as often high as low. MgO's was about 3 eV too low, and that of an oxide of Al and Ti 1.5 eV too high. So a change in the barrier for electrons between insulators was no better than predicting none.", "caveats": ["By our own rule, a cell is partly crystallised if its cations' strongest Bragg peak is over half a perfect crystal's. Glassy ones have 0.15 to 0.4 of it, and some lie between.", "The hybrid's gaps of these glasses can miss those of real films by about 2 eV either way. Silica's is 9.9 eV against a measured 8.9 (Afanas'ev and Stesmans, 2000), and MgO's barriers on GaN are 2.3 eV for holes and 0.1 for electrons, against a measured 1.2 and 2.8 (Supardan and colleagues, 2019)."], "against_photoemission": "This very pair wasn't compared. In the check's Al₂O₃ on GaN, the insulator's conduction edge over the channel's valence edge is 0.13 eV above the median of 3 series of measurements (whose values span 0.8 eV), and the barrier for holes is within 0.1 eV of the median of 2 series of measurements (whose values span 0.8 eV). In the check's Al₀.₆₄Ti₀.₃₆O₁.₆₈ on GaN, the insulator's conduction edge over the channel's valence edge is 1.55 eV above one group's measured value, and the barrier for holes is 0.66 eV above one group's measured value. This design may miss by another amount.", "quench_ps": 13.8, "partly_crystallised": false, "strongest_bragg_peak_of_the_cations": 0.281, "barriers_ev": {"electrons": 1.522, "holes": 0.879}, "r2scan_gap_at_one_k_point_ev": 2.089, "largest_force_left_ev_angstrom": 0.385, "structure_from_learned_potential": {"lattice_angstrom": [[9.567, 5.524, 0.0], [-9.567, 5.524, 0.0], [0.0, 0.0, 50.906]], "sites_fractional": [["Ga", 0.0026, 0.4995, 0.5497], ["Ga", 0.1648, 0.8359, 0.5516], ["Ga", 0.9981, 0.9979, 0.55], ["Ga", 0.1688, 0.327, 0.5527], ["Ga", 0.331, 0.673, 0.5504], ["Ga", 0.3405, 0.1708, 0.5519], ["Ga", 0.5042, 0.5155, 0.5553], ["Ga", 0.6664, 0.8357, 0.5502], ["Ga", 0.4982, 0.9973, 0.5475], ["Ga", 0.6676, 0.3359, 0.5481], ["Ga", 0.8318, 0.6625, 0.5508], ["Ga", 0.8332, 0.1645, 0.5506], ["N", 0.164, 0.67, 0.5379], ["N", 0.3328, 0.0012, 0.538], ["N", 0.1698, 0.1637, 0.5389], ["N", 0.3314, 0.5017, 0.5408], ["N", 0.4997, 0.8319, 0.5371], ["N", 0.5018, 0.3441, 0.54], ["N", 0.6683, 0.6696, 0.5388], ["N", 0.8335, 0.0008, 0.5376], ["N", 0.667, 0.1668, 0.5376], ["N", 0.8355, 0.4989, 0.5369], ["N", 0.9968, 0.8313, 0.5385], ["N", 0.0029, 0.3297, 0.5393], ["Ga", 0.1664, 0.6676, 0.4999], ["Ga", 0.3323, 0.0001, 0.4999], ["Ga", 0.1672, 0.1664, 0.5004], ["Ga", 0.3336, 0.5, 0.5013], ["Ga", 0.5001, 0.8325, 0.4993], ["Ga", 0.4995, 0.3355, 0.5008], ["Ga", 0.6664, 0.6662, 0.5005], ["Ga", 0.8332, 0.9998, 0.4997], ["Ga", 0.6673, 0.1668, 0.4994], ["Ga", 0.8341, 0.5005, 0.4994], ["Ga", 0.9995, 0.8327, 0.5002], ["Ga", 0.0008, 0.3326, 0.5004], ["N", 0.0, 0.5, 0.4876], ["N", 0.1667, 0.8333, 0.4876], ["N", 0.0, 0.0, 0.4876], ["N", 0.1667, 0.3333, 0.4876], ["N", 0.3333, 0.6667, 0.4876], ["N", 0.3333, 0.1667, 0.4876], ["N", 0.5, 0.5, 0.4876], ["N", 0.6667, 0.8333, 0.4876], ["N", 0.5, 0.0, 0.4876], ["N", 0.6667, 0.3333, 0.4876], ["N", 0.8333, 0.6667, 0.4876], ["N", 0.8333, 0.1667, 0.4876], ["Ga", 0.0, 0.5, 0.4491], ["Ga", 0.1667, 0.8333, 0.4491], ["Ga", 0.0, 0.0, 0.4491], ["Ga", 0.1667, 0.3333, 0.4491], ["Ga", 0.3333, 0.6667, 0.4491], ["Ga", 0.3333, 0.1667, 0.4491], ["Ga", 0.5, 0.5, 0.4491], ["Ga", 0.6667, 0.8333, 0.4491], ["Ga", 0.5, 0.0, 0.4491], ["Ga", 0.6667, 0.3333, 0.4491], ["Ga", 0.8333, 0.6667, 0.4491], ["Ga", 0.8333, 0.1667, 0.4491], ["N", 0.1667, 0.6667, 0.4365], ["N", 0.3333, 1.0, 0.4365], ["N", 0.1667, 0.1667, 0.4365], ["N", 0.3333, 0.5, 0.4365], ["N", 0.5, 0.8333, 0.4365], ["N", 0.5, 0.3333, 0.4365], ["N", 0.6667, 0.6667, 0.4365], ["N", 0.8333, 1.0, 0.4365], ["N", 0.6667, 0.1667, 0.4365], ["N", 0.8333, 0.5, 0.4365], ["N", 0.0, 0.8333, 0.4365], ["N", 1.0, 0.3333, 0.4365], ["Ga", 0.1667, 0.6667, 0.3981], ["Ga", 0.3333, 1.0, 0.3981], ["Ga", 0.1667, 0.1667, 0.3981], ["Ga", 0.3333, 0.5, 0.3981], ["Ga", 0.5, 0.8333, 0.3981], ["Ga", 0.5, 0.3333, 0.3981], ["Ga", 0.6667, 0.6667, 0.3981], ["Ga", 0.8333, 1.0, 0.3981], ["Ga", 0.6667, 0.1667, 0.3981], ["Ga", 0.8333, 0.5, 0.3981], ["Ga", 0.0, 0.8333, 0.3981], ["Ga", 1.0, 0.3333, 0.3981], ["N", 0.0, 0.5, 0.3855], ["N", 0.1667, 0.8333, 0.3855], ["N", 0.0, 0.0, 0.3855], ["N", 0.1667, 0.3333, 0.3855], ["N", 0.3333, 0.6667, 0.3855], ["N", 0.3333, 0.1667, 0.3855], ["N", 0.5, 0.5, 0.3855], ["N", 0.6667, 0.8333, 0.3855], ["N", 0.5, 0.0, 0.3855], ["N", 0.6667, 0.3333, 0.3855], ["N", 0.8333, 0.6667, 0.3855], ["N", 0.8333, 0.1667, 0.3855], ["Ga", 0.0, 0.5, 0.3471], ["Ga", 0.1667, 0.8333, 0.3471], ["Ga", 0.0, 0.0, 0.3471], ["Ga", 0.1667, 0.3333, 0.3471], ["Ga", 0.3333, 0.6667, 0.3471], ["Ga", 0.3333, 0.1667, 0.3471], ["Ga", 0.5, 0.5, 0.3471], ["Ga", 0.6667, 0.8333, 0.3471], ["Ga", 0.5, 0.0, 0.3471], ["Ga", 0.6667, 0.3333, 0.3471], ["Ga", 0.8333, 0.6667, 0.3471], ["Ga", 0.8333, 0.1667, 0.3471], ["N", 0.1667, 0.6667, 0.3345], ["N", 0.3333, 1.0, 0.3345], ["N", 0.1667, 0.1667, 0.3345], ["N", 0.3333, 0.5, 0.3345], ["N", 0.5, 0.8333, 0.3345], ["N", 0.5, 0.3333, 0.3345], ["N", 0.6667, 0.6667, 0.3345], ["N", 0.8333, 1.0, 0.3345], ["N", 0.6667, 0.1667, 0.3345], ["N", 0.8333, 0.5, 0.3345], ["N", 0.0, 0.8333, 0.3345], ["N", 1.0, 0.3333, 0.3345], ["H", 0.3333, 1.0, 0.3145], ["H", 0.1667, 0.1667, 0.3145], ["H", 0.3333, 0.5, 0.3145], ["H", 0.5, 0.8333, 0.3145], ["H", 0.6667, 0.6667, 0.3145], ["H", 0.6667, 0.1667, 0.3145], ["H", 0.8333, 0.5, 0.3145], ["H", 0.0, 0.8333, 0.3145], ["H", 1.0, 0.3333, 0.3145], ["Ga", 0.0026, 0.5019, 0.0022], ["Ga", 0.1708, 0.8325, 0.0002], ["Ga", 0.0035, 0.0031, 0.0072], ["Ga", 0.1709, 0.3425, 0.9992], ["Ga", 0.3426, 0.6731, 0.9995], ["Ga", 0.3397, 0.1689, 0.9998], ["Ga", 0.501, 0.5006, 0.997], ["Ga", 0.6713, 0.8372, 0.0004], ["Ga", 0.5039, 0.0029, 0.0011], ["Ga", 0.6693, 0.3357, 0.9977], ["Ga", 0.8323, 0.667, 0.0009], ["Ga", 0.8351, 0.1691, 0.9979], ["N", 0.1718, 0.6675, 0.0129], ["N", 0.3344, 0.9996, 0.0128], ["N", 0.172, 0.1724, 0.0115], ["N", 0.3377, 0.504, 0.0121], ["N", 0.5065, 0.839, 0.0137], ["N", 0.5035, 0.3363, 0.0121], ["N", 0.6673, 0.6684, 0.0122], ["N", 0.8377, 0.0054, 0.0129], ["N", 0.6712, 0.1701, 0.0122], ["N", 0.8337, 0.5004, 0.0127], ["N", 0.003, 0.835, 0.0131], ["N", 0.0011, 0.334, 0.0128], ["Ga", 0.1681, 0.6666, 0.0511], ["Ga", 0.3338, 0.9999, 0.051], ["Ga", 0.1699, 0.17, 0.0514], ["Ga", 0.3349, 0.5012, 0.0503], ["Ga", 0.5004, 0.8339, 0.0513], ["Ga", 0.5016, 0.3349, 0.0502], ["Ga", 0.6656, 0.6661, 0.0505], ["Ga", 0.8316, 0.0009, 0.0517], ["Ga", 0.6677, 0.1679, 0.0505], ["Ga", 0.8323, 0.4988, 0.051], ["Ga", 0.0003, 0.8316, 0.0519], ["Ga", 0.9999, 0.3328, 0.0509], ["N", 0.0, 0.5, 0.0636], ["N", 0.1667, 0.8333, 0.0636], ["N", 0.0, 0.0, 0.0636], ["N", 0.1667, 0.3333, 0.0636], ["N", 0.3333, 0.6667, 0.0636], ["N", 0.3333, 0.1667, 0.0636], ["N", 0.5, 0.5, 0.0636], ["N", 0.6667, 0.8333, 0.0636], ["N", 0.5, 0.0, 0.0636], ["N", 0.6667, 0.3333, 0.0636], ["N", 0.8333, 0.6667, 0.0636], ["N", 0.8333, 0.1667, 0.0636], ["Ga", 0.0, 0.5, 0.102], ["Ga", 0.1667, 0.8333, 0.102], ["Ga", 0.0, 0.0, 0.102], ["Ga", 0.1667, 0.3333, 0.102], ["Ga", 0.3333, 0.6667, 0.102], ["Ga", 0.3333, 0.1667, 0.102], ["Ga", 0.5, 0.5, 0.102], ["Ga", 0.6667, 0.8333, 0.102], ["Ga", 0.5, 0.0, 0.102], ["Ga", 0.6667, 0.3333, 0.102], ["Ga", 0.8333, 0.6667, 0.102], ["Ga", 0.8333, 0.1667, 0.102], ["N", 0.1667, 0.6667, 0.1146], ["N", 0.3333, 1.0, 0.1146], ["N", 0.1667, 0.1667, 0.1146], ["N", 0.3333, 0.5, 0.1146], ["N", 0.5, 0.8333, 0.1146], ["N", 0.5, 0.3333, 0.1146], ["N", 0.6667, 0.6667, 0.1146], ["N", 0.8333, 1.0, 0.1146], ["N", 0.6667, 0.1667, 0.1146], ["N", 0.8333, 0.5, 0.1146], ["N", 0.0, 0.8333, 0.1146], ["N", 1.0, 0.3333, 0.1146], ["Ga", 0.1667, 0.6667, 0.1531], ["Ga", 0.3333, 1.0, 0.1531], ["Ga", 0.1667, 0.1667, 0.1531], ["Ga", 0.3333, 0.5, 0.1531], ["Ga", 0.5, 0.8333, 0.1531], ["Ga", 0.5, 0.3333, 0.1531], ["Ga", 0.6667, 0.6667, 0.1531], ["Ga", 0.8333, 1.0, 0.1531], ["Ga", 0.6667, 0.1667, 0.1531], ["Ga", 0.8333, 0.5, 0.1531], ["Ga", 0.0, 0.8333, 0.1531], ["Ga", 1.0, 0.3333, 0.1531], ["N", 0.0, 0.5, 0.1656], ["N", 0.1667, 0.8333, 0.1656], ["N", 0.0, 0.0, 0.1656], ["N", 0.1667, 0.3333, 0.1656], ["N", 0.3333, 0.6667, 0.1656], ["N", 0.3333, 0.1667, 0.1656], ["N", 0.5, 0.5, 0.1656], ["N", 0.6667, 0.8333, 0.1656], ["N", 0.5, 0.0, 0.1656], ["N", 0.6667, 0.3333, 0.1656], ["N", 0.8333, 0.6667, 0.1656], ["N", 0.8333, 0.1667, 0.1656], ["Ga", 0.0, 0.5, 0.2041], ["Ga", 0.1667, 0.8333, 0.2041], ["Ga", 0.0, 0.0, 0.2041], ["Ga", 0.1667, 0.3333, 0.2041], ["Ga", 0.3333, 0.6667, 0.2041], ["Ga", 0.3333, 0.1667, 0.2041], ["Ga", 0.5, 0.5, 0.2041], ["Ga", 0.6667, 0.8333, 0.2041], ["Ga", 0.5, 0.0, 0.2041], ["Ga", 0.6667, 0.3333, 0.2041], ["Ga", 0.8333, 0.6667, 0.2041], ["Ga", 0.8333, 0.1667, 0.2041], ["N", 0.1667, 0.6667, 0.2166], ["N", 0.3333, 1.0, 0.2166], ["N", 0.1667, 0.1667, 0.2166], ["N", 0.3333, 0.5, 0.2166], ["N", 0.5, 0.8333, 0.2166], ["N", 0.5, 0.3333, 0.2166], ["N", 0.6667, 0.6667, 0.2166], ["N", 0.8333, 1.0, 0.2166], ["N", 0.6667, 0.1667, 0.2166], ["N", 0.8333, 0.5, 0.2166], ["N", 0.0, 0.8333, 0.2166], ["N", 1.0, 0.3333, 0.2166], ["H", 0.3333, 1.0, 0.2367], ["H", 0.1667, 0.1667, 0.2367], ["H", 0.3333, 0.5, 0.2367], ["H", 0.5, 0.8333, 0.2367], ["H", 0.6667, 0.6667, 0.2367], ["H", 0.6667, 0.1667, 0.2367], ["H", 0.8333, 0.5, 0.2367], ["H", 0.0, 0.8333, 0.2367], ["H", 1.0, 0.3333, 0.2367], ["Ba", 0.1007, 0.4113, 0.8675], ["Al", 0.5048, 0.1614, 0.9511], ["Ba", 0.1917, 0.9757, 0.9282], ["O", 0.5091, 0.005, 0.5844], ["Ba", 0.3165, 0.3368, 0.9279], ["O", 0.8628, 0.1909, 0.9623], ["Ba", 0.2025, 0.7083, 0.692], ["Al", 0.8159, 0.7406, 0.7396], ["O", 0.6654, 0.8536, 0.5861], ["O", 0.1612, 0.8722, 0.5869], ["O", 0.9961, 0.5382, 0.7479], ["O", 0.3502, 0.9418, 0.6263], ["Al", 0.9274, 0.4052, 0.7217], ["O", 0.1422, 0.8006, 0.9648], ["Ba", 0.6744, 0.6712, 0.9334], ["O", 0.8353, 0.4878, 0.6311], ["O", 0.2699, 0.9782, 0.724], ["Al", 0.8173, 0.4659, 0.76], ["Ba", 0.5138, 0.6853, 0.7414], ["O", 0.3193, 0.7142, 0.585], ["O", 0.1189, 0.1133, 0.8961], ["O", 0.9289, 0.5507, 0.8685], ["Al", 0.33, 0.5837, 0.8051], ["Ba", 0.1773, 0.013, 0.8589], ["O", 0.5216, 0.7854, 0.6851], ["O", 0.3988, 0.1707, 0.658], ["Ba", 0.5701, 0.4337, 0.8012], ["Al", 0.6575, 0.1577, 0.5961], ["O", 0.693, 0.3239, 0.5847], ["O", 0.9683, 0.8438, 0.7202], ["O", 0.6846, 0.6597, 0.7154], ["Al", 0.4939, 0.9082, 0.8197], ["Ba", 0.9663, 0.7673, 0.6247], ["O", 0.21, 0.831, 0.8861], ["O", 0.6219, 0.1627, 0.6289], ["O", 0.7783, 0.8435, 0.6259], ["Ba", 0.3414, 0.8772, 0.7635], ["O", 0.159, 0.3616, 0.9636], ["O", 0.9936, 0.6649, 0.9197], ["O", 0.4615, 0.0422, 0.8318], ["O", 0.8216, 0.6185, 0.5857], ["Al", 0.0031, 0.3505, 0.9523], ["O", 0.3023, 0.4987, 0.8354], ["O", 0.1737, 0.0704, 0.6266], ["O", 0.0149, 0.3231, 0.737], ["O", 0.9906, 0.4425, 0.6902], ["O", 0.1751, 0.2991, 0.5891], ["Al", 0.0311, 0.7091, 0.8863], ["Al", 0.5935, 0.956, 0.6975], ["O", 0.7748, 0.189, 0.8774], ["Al", 0.1267, 0.9587, 0.7066], ["O", 0.5428, 0.8476, 0.9184], ["O", 0.5572, 0.6107, 0.6438], ["Al", 0.8038, 0.6144, 0.863], ["Al", 0.6047, 0.7182, 0.6126], ["Ba", 0.1914, 0.5044, 0.6143], ["O", 0.9988, 0.5037, 0.9644], ["O", 0.3833, 0.7197, 0.9649], ["Ba", 0.8372, 0.2404, 0.6586], ["Ba", 0.5092, 0.6304, 0.8653], ["O", 0.3113, 0.5076, 0.8962], ["Al", 0.0882, 0.1459, 0.6075], ["Al", 0.458, 0.6797, 0.6574], ["O", 0.5173, 0.5631, 0.5908], ["Al", 0.8433, 0.4797, 0.5976], ["O", 0.5324, 0.0445, 0.6779], ["Al", 0.4754, 0.0708, 0.6485], ["Al", 0.8229, 0.9893, 0.604], ["O", 0.4724, 0.1493, 0.9174], ["Al", 0.989, 0.6538, 0.9537], ["Ba", 0.7834, 0.0869, 0.7521], ["O", 0.6826, 0.8685, 0.965], ["O", 0.5351, 0.954, 0.7297], ["Ba", 0.7251, 0.8128, 0.8062], ["O", 0.9952, 0.4907, 0.5856], ["O", 0.4904, 0.6064, 0.791], ["O", 0.2537, 0.5864, 0.7302], ["O", 0.9757, 0.0056, 0.5863], ["O", 0.3685, 0.1735, 0.5878], ["O", 0.5828, 0.869, 0.8439], ["Al", 0.2156, 0.071, 0.6612], ["O", 0.7824, 0.6024, 0.7619], ["O", 0.0058, 0.3617, 0.9183], ["Ba", 0.5065, 0.9888, 0.8822], ["O", 0.1862, 0.4863, 0.7844], ["O", 0.6221, 0.9914, 0.7939], ["O", 0.3479, 0.1494, 0.9642], ["O", 0.7169, 0.6024, 0.834], ["O", 0.4969, 0.4978, 0.9618], ["O", 0.4858, 0.7812, 0.6273], ["Ba", 0.4979, 0.1948, 0.7126], ["Ba", 0.247, 0.6442, 0.9241], ["O", 0.7972, 0.1317, 0.5874], ["O", 0.5115, 0.0103, 0.9636], ["Ba", 0.5462, 0.3918, 0.6236], ["O", 0.7548, 0.3458, 0.7309], ["O", 0.8482, 0.6654, 0.9651], ["O", 0.6541, 0.3118, 0.9619], ["O", 0.2809, 0.5629, 0.6622], ["O", 0.7472, 0.3577, 0.7869], ["O", 0.9448, 0.7906, 0.8706], ["Ba", 0.7617, 0.3728, 0.9089], ["Al", 0.5347, 0.868, 0.9522], ["O", 0.3526, 0.757, 0.8059], ["Ba", 0.869, 0.089, 0.9103], ["Ba", 0.731, 0.2101, 0.8264], ["Al", 0.1266, 0.4866, 0.7541], ["O", 0.7803, 0.8565, 0.7578], ["O", 0.6822, 0.5477, 0.8888], ["Ba", 0.1785, 0.3637, 0.6974], ["Ba", 0.795, 0.8331, 0.6799], ["Al", 0.2746, 0.0187, 0.6046], ["O", 0.1286, 0.8949, 0.6724], ["Al", 0.4205, 0.8553, 0.6049], ["O", 0.9523, 0.1324, 0.6273], ["O", 0.7754, 0.0491, 0.6954], ["O", 0.1682, 0.1248, 0.6904]]}, "structure_after_r2scan": {"lattice_angstrom": [[9.567, 5.524, 0.0], [-9.567, 5.524, 0.0], [0.0, 0.0, 50.906]], "sites_fractional": [["Ga", 0.0002, 0.4988, 0.5498], ["Ga", 0.1635, 0.8342, 0.5519], ["Ga", 0.9976, 0.997, 0.55], ["Ga", 0.1696, 0.3261, 0.5526], ["Ga", 0.3298, 0.6712, 0.5507], ["Ga", 0.3392, 0.1685, 0.5521], ["Ga", 0.5042, 0.5148, 0.5553], ["Ga", 0.6663, 0.8346, 0.5501], ["Ga", 0.4976, 0.9959, 0.5479], ["Ga", 0.6663, 0.3344, 0.5483], ["Ga", 0.8305, 0.6623, 0.5506], ["Ga", 0.8325, 0.1636, 0.5508], ["N", 0.1629, 0.6687, 0.538], ["N", 0.3323, 0.9996, 0.5381], ["N", 0.1693, 0.1625, 0.5388], ["N", 0.3313, 0.5009, 0.5407], ["N", 0.4988, 0.8307, 0.5373], ["N", 0.5006, 0.3422, 0.5401], ["N", 0.6672, 0.6687, 0.5385], ["N", 0.8333, 0.0007, 0.5376], ["N", 0.6663, 0.1656, 0.5377], ["N", 0.8335, 0.4977, 0.5369], ["N", 0.9964, 0.8307, 0.5385], ["N", 0.0027, 0.3295, 0.5395], ["Ga", 0.1663, 0.6676, 0.5001], ["Ga", 0.3323, 0.9999, 0.5], ["Ga", 0.1672, 0.1663, 0.5004], ["Ga", 0.3335, 0.5, 0.5013], ["Ga", 0.4999, 0.8324, 0.4995], ["Ga", 0.4993, 0.3354, 0.5009], ["Ga", 0.6663, 0.6662, 0.5004], ["Ga", 0.8332, 1.0, 0.4998], ["Ga", 0.6672, 0.1667, 0.4995], ["Ga", 0.8339, 0.5004, 0.4994], ["Ga", 0.9995, 0.8327, 0.5003], ["Ga", 0.0008, 0.3326, 0.5006], ["N", 0.0, 0.5, 0.4876], ["N", 0.1667, 0.8333, 0.4876], ["N", 0.0, 0.0, 0.4876], ["N", 0.1667, 0.3333, 0.4876], ["N", 0.3333, 0.6667, 0.4876], ["N", 0.3333, 0.1667, 0.4876], ["N", 0.5, 0.5, 0.4876], ["N", 0.6667, 0.8333, 0.4876], ["N", 0.5, 0.0, 0.4876], ["N", 0.6667, 0.3333, 0.4876], ["N", 0.8333, 0.6667, 0.4876], ["N", 0.8333, 0.1667, 0.4876], ["Ga", 0.0, 0.5, 0.4491], ["Ga", 0.1667, 0.8333, 0.4491], ["Ga", 0.0, 0.0, 0.4491], ["Ga", 0.1667, 0.3333, 0.4491], ["Ga", 0.3333, 0.6667, 0.4491], ["Ga", 0.3333, 0.1667, 0.4491], ["Ga", 0.5, 0.5, 0.4491], ["Ga", 0.6667, 0.8333, 0.4491], ["Ga", 0.5, 0.0, 0.4491], ["Ga", 0.6667, 0.3333, 0.4491], ["Ga", 0.8333, 0.6667, 0.4491], ["Ga", 0.8333, 0.1667, 0.4491], ["N", 0.1667, 0.6667, 0.4365], ["N", 0.3333, 1.0, 0.4365], ["N", 0.1667, 0.1667, 0.4365], ["N", 0.3333, 0.5, 0.4365], ["N", 0.5, 0.8333, 0.4365], ["N", 0.5, 0.3333, 0.4365], ["N", 0.6667, 0.6667, 0.4365], ["N", 0.8333, 1.0, 0.4365], ["N", 0.6667, 0.1667, 0.4365], ["N", 0.8333, 0.5, 0.4365], ["N", 0.0, 0.8333, 0.4365], ["N", 1.0, 0.3333, 0.4365], ["Ga", 0.1667, 0.6667, 0.3981], ["Ga", 0.3333, 1.0, 0.3981], ["Ga", 0.1667, 0.1667, 0.3981], ["Ga", 0.3333, 0.5, 0.3981], ["Ga", 0.5, 0.8333, 0.3981], ["Ga", 0.5, 0.3333, 0.3981], ["Ga", 0.6667, 0.6667, 0.3981], ["Ga", 0.8333, 1.0, 0.3981], ["Ga", 0.6667, 0.1667, 0.3981], ["Ga", 0.8333, 0.5, 0.3981], ["Ga", 0.0, 0.8333, 0.3981], ["Ga", 1.0, 0.3333, 0.3981], ["N", 0.0, 0.5, 0.3855], ["N", 0.1667, 0.8333, 0.3855], ["N", 0.0, 0.0, 0.3855], ["N", 0.1667, 0.3333, 0.3855], ["N", 0.3333, 0.6667, 0.3855], ["N", 0.3333, 0.1667, 0.3855], ["N", 0.5, 0.5, 0.3855], ["N", 0.6667, 0.8333, 0.3855], ["N", 0.5, 0.0, 0.3855], ["N", 0.6667, 0.3333, 0.3855], ["N", 0.8333, 0.6667, 0.3855], ["N", 0.8333, 0.1667, 0.3855], ["Ga", 0.0, 0.5, 0.3471], ["Ga", 0.1667, 0.8333, 0.3471], ["Ga", 0.0, 0.0, 0.3471], ["Ga", 0.1667, 0.3333, 0.3471], ["Ga", 0.3333, 0.6667, 0.3471], ["Ga", 0.3333, 0.1667, 0.3471], ["Ga", 0.5, 0.5, 0.3471], ["Ga", 0.6667, 0.8333, 0.3471], ["Ga", 0.5, 0.0, 0.3471], ["Ga", 0.6667, 0.3333, 0.3471], ["Ga", 0.8333, 0.6667, 0.3471], ["Ga", 0.8333, 0.1667, 0.3471], ["N", 0.1667, 0.6667, 0.3345], ["N", 0.3333, 1.0, 0.3345], ["N", 0.1667, 0.1667, 0.3345], ["N", 0.3333, 0.5, 0.3345], ["N", 0.5, 0.8333, 0.3345], ["N", 0.5, 0.3333, 0.3345], ["N", 0.6667, 0.6667, 0.3345], ["N", 0.8333, 1.0, 0.3345], ["N", 0.6667, 0.1667, 0.3345], ["N", 0.8333, 0.5, 0.3345], ["N", 0.0, 0.8333, 0.3345], ["N", 1.0, 0.3333, 0.3345], ["H", 0.3333, 1.0, 0.3145], ["H", 0.1667, 0.1667, 0.3145], ["H", 0.3333, 0.5, 0.3145], ["H", 0.5, 0.8333, 0.3145], ["H", 0.6667, 0.6667, 0.3145], ["H", 0.6667, 0.1667, 0.3145], ["H", 0.8333, 0.5, 0.3145], ["H", 0.0, 0.8333, 0.3145], ["H", 1.0, 0.3333, 0.3145], ["Ga", 0.001, 0.5002, 0.0021], ["Ga", 0.1687, 0.8305, 0.0], ["Ga", 0.002, 0.0017, 0.0072], ["Ga", 0.1695, 0.3409, 0.9991], ["Ga", 0.3403, 0.6709, 0.9995], ["Ga", 0.3382, 0.1667, 0.9997], ["Ga", 0.4989, 0.4981, 0.9968], ["Ga", 0.6695, 0.8348, 0.0004], ["Ga", 0.5024, 0.0005, 0.0012], ["Ga", 0.6675, 0.3333, 0.9978], ["Ga", 0.8301, 0.665, 0.0006], ["Ga", 0.8336, 0.1669, 0.9984], ["N", 0.1702, 0.6659, 0.013], ["N", 0.3329, 0.9973, 0.0128], ["N", 0.1709, 0.1711, 0.0115], ["N", 0.3363, 0.5024, 0.0121], ["N", 0.5048, 0.8368, 0.0137], ["N", 0.5021, 0.3343, 0.0121], ["N", 0.6654, 0.6661, 0.0122], ["N", 0.8359, 0.0031, 0.0131], ["N", 0.6696, 0.168, 0.0124], ["N", 0.8323, 0.4988, 0.0127], ["N", 0.0012, 0.8334, 0.013], ["N", 0.0001, 0.3328, 0.013], ["Ga", 0.168, 0.6664, 0.051], ["Ga", 0.3335, 0.9996, 0.0509], ["Ga", 0.1699, 0.17, 0.0512], ["Ga", 0.3347, 0.501, 0.0502], ["Ga", 0.5001, 0.8337, 0.0512], ["Ga", 0.5014, 0.3347, 0.0501], ["Ga", 0.6653, 0.6657, 0.0504], ["Ga", 0.8313, 0.0006, 0.0516], ["Ga", 0.6673, 0.1676, 0.0505], ["Ga", 0.8321, 0.4986, 0.0508], ["Ga", 0.0, 0.8312, 0.0517], ["Ga", 0.9999, 0.3329, 0.0509], ["N", 0.0, 0.5, 0.0636], ["N", 0.1667, 0.8333, 0.0636], ["N", 0.0, 0.0, 0.0636], ["N", 0.1667, 0.3333, 0.0636], ["N", 0.3333, 0.6667, 0.0636], ["N", 0.3333, 0.1667, 0.0636], ["N", 0.5, 0.5, 0.0636], ["N", 0.6667, 0.8333, 0.0636], ["N", 0.5, 0.0, 0.0636], ["N", 0.6667, 0.3333, 0.0636], ["N", 0.8333, 0.6667, 0.0636], ["N", 0.8333, 0.1667, 0.0636], ["Ga", 0.0, 0.5, 0.102], ["Ga", 0.1667, 0.8333, 0.102], ["Ga", 0.0, 0.0, 0.102], ["Ga", 0.1667, 0.3333, 0.102], ["Ga", 0.3333, 0.6667, 0.102], ["Ga", 0.3333, 0.1667, 0.102], ["Ga", 0.5, 0.5, 0.102], ["Ga", 0.6667, 0.8333, 0.102], ["Ga", 0.5, 0.0, 0.102], ["Ga", 0.6667, 0.3333, 0.102], ["Ga", 0.8333, 0.6667, 0.102], ["Ga", 0.8333, 0.1667, 0.102], ["N", 0.1667, 0.6667, 0.1146], ["N", 0.3333, 1.0, 0.1146], ["N", 0.1667, 0.1667, 0.1146], ["N", 0.3333, 0.5, 0.1146], ["N", 0.5, 0.8333, 0.1146], ["N", 0.5, 0.3333, 0.1146], ["N", 0.6667, 0.6667, 0.1146], ["N", 0.8333, 1.0, 0.1146], ["N", 0.6667, 0.1667, 0.1146], ["N", 0.8333, 0.5, 0.1146], ["N", 0.0, 0.8333, 0.1146], ["N", 1.0, 0.3333, 0.1146], ["Ga", 0.1667, 0.6667, 0.1531], ["Ga", 0.3333, 1.0, 0.1531], ["Ga", 0.1667, 0.1667, 0.1531], ["Ga", 0.3333, 0.5, 0.1531], ["Ga", 0.5, 0.8333, 0.1531], ["Ga", 0.5, 0.3333, 0.1531], ["Ga", 0.6667, 0.6667, 0.1531], ["Ga", 0.8333, 1.0, 0.1531], ["Ga", 0.6667, 0.1667, 0.1531], ["Ga", 0.8333, 0.5, 0.1531], ["Ga", 0.0, 0.8333, 0.1531], ["Ga", 1.0, 0.3333, 0.1531], ["N", 0.0, 0.5, 0.1656], ["N", 0.1667, 0.8333, 0.1656], ["N", 0.0, 0.0, 0.1656], ["N", 0.1667, 0.3333, 0.1656], ["N", 0.3333, 0.6667, 0.1656], ["N", 0.3333, 0.1667, 0.1656], ["N", 0.5, 0.5, 0.1656], ["N", 0.6667, 0.8333, 0.1656], ["N", 0.5, 0.0, 0.1656], ["N", 0.6667, 0.3333, 0.1656], ["N", 0.8333, 0.6667, 0.1656], ["N", 0.8333, 0.1667, 0.1656], ["Ga", 0.0, 0.5, 0.2041], ["Ga", 0.1667, 0.8333, 0.2041], ["Ga", 0.0, 0.0, 0.2041], ["Ga", 0.1667, 0.3333, 0.2041], ["Ga", 0.3333, 0.6667, 0.2041], ["Ga", 0.3333, 0.1667, 0.2041], ["Ga", 0.5, 0.5, 0.2041], ["Ga", 0.6667, 0.8333, 0.2041], ["Ga", 0.5, 0.0, 0.2041], ["Ga", 0.6667, 0.3333, 0.2041], ["Ga", 0.8333, 0.6667, 0.2041], ["Ga", 0.8333, 0.1667, 0.2041], ["N", 0.1667, 0.6667, 0.2166], ["N", 0.3333, 1.0, 0.2166], ["N", 0.1667, 0.1667, 0.2166], ["N", 0.3333, 0.5, 0.2166], ["N", 0.5, 0.8333, 0.2166], ["N", 0.5, 0.3333, 0.2166], ["N", 0.6667, 0.6667, 0.2166], ["N", 0.8333, 1.0, 0.2166], ["N", 0.6667, 0.1667, 0.2166], ["N", 0.8333, 0.5, 0.2166], ["N", 0.0, 0.8333, 0.2166], ["N", 1.0, 0.3333, 0.2166], ["H", 0.3333, 1.0, 0.2367], ["H", 0.1667, 0.1667, 0.2367], ["H", 0.3333, 0.5, 0.2367], ["H", 0.5, 0.8333, 0.2367], ["H", 0.6667, 0.6667, 0.2367], ["H", 0.6667, 0.1667, 0.2367], ["H", 0.8333, 0.5, 0.2367], ["H", 0.0, 0.8333, 0.2367], ["H", 1.0, 0.3333, 0.2367], ["Ba", 0.0737, 0.3962, 0.8684], ["Al", 0.5009, 0.1551, 0.9513], ["Ba", 0.1925, 0.9665, 0.9273], ["O", 0.5083, 0.0017, 0.5848], ["Ba", 0.3111, 0.3266, 0.9275], ["O", 0.8603, 0.1848, 0.963], ["Ba", 0.2136, 0.7069, 0.6899], ["Al", 0.8108, 0.7506, 0.7444], ["O", 0.671, 0.8526, 0.5858], ["O", 0.1584, 0.8668, 0.5872], ["O", 0.008, 0.5343, 0.7462], ["O", 0.3477, 0.9363, 0.6266], ["Al", 0.9346, 0.3987, 0.7192], ["O", 0.1347, 0.7949, 0.9649], ["Ba", 0.6654, 0.6642, 0.9322], ["O", 0.8229, 0.4912, 0.631], ["O", 0.2455, 0.9452, 0.7247], ["Al", 0.8277, 0.4644, 0.7574], ["Ba", 0.4997, 0.7194, 0.7501], ["O", 0.3159, 0.7076, 0.5854], ["O", 0.1117, 0.0995, 0.8966], ["O", 0.9168, 0.5381, 0.869], ["Al", 0.3254, 0.6026, 0.806], ["Ba", 0.1702, 0.0015, 0.858], ["O", 0.5064, 0.7702, 0.6847], ["O", 0.3934, 0.1603, 0.6589], ["Ba", 0.5952, 0.4678, 0.7942], ["Al", 0.6557, 0.1559, 0.5966], ["O", 0.6876, 0.321, 0.5851], ["O", 0.9525, 0.8407, 0.7216], ["O", 0.6602, 0.6687, 0.7246], ["Al", 0.4847, 0.9142, 0.8185], ["Ba", 0.9588, 0.7677, 0.6251], ["O", 0.199, 0.8208, 0.8854], ["O", 0.6207, 0.1587, 0.6296], ["O", 0.7776, 0.8484, 0.6268], ["Ba", 0.1967, 0.7916, 0.7644], ["O", 0.155, 0.357, 0.9635], ["O", 0.9864, 0.6563, 0.9196], ["O", 0.4449, 0.0391, 0.8326], ["O", 0.8173, 0.6207, 0.5855], ["Al", 0.998, 0.3447, 0.9525], ["O", 0.2609, 0.5153, 0.8354], ["O", 0.1713, 0.065, 0.6271], ["O", 0.0171, 0.3131, 0.7356], ["O", 0.9997, 0.4327, 0.688], ["O", 0.1786, 0.2982, 0.5889], ["Al", 0.0199, 0.6992, 0.8861], ["Al", 0.5904, 0.9414, 0.6972], ["O", 0.7716, 0.1776, 0.8767], ["Al", 0.1116, 0.9449, 0.7066], ["O", 0.5386, 0.8403, 0.9187], ["O", 0.5614, 0.6102, 0.6436], ["Al", 0.7912, 0.6008, 0.8633], ["Al", 0.6078, 0.7186, 0.6123], ["Ba", 0.1723, 0.4921, 0.614], ["O", 0.9941, 0.4986, 0.9645], ["O", 0.3774, 0.7144, 0.9649], ["Ba", 0.8327, 0.2158, 0.6602], ["Ba", 0.4814, 0.5993, 0.8616], ["O", 0.3016, 0.493, 0.8961], ["Al", 0.0918, 0.1446, 0.6074], ["Al", 0.4552, 0.6741, 0.6558], ["O", 0.5194, 0.5623, 0.5908], ["Al", 0.835, 0.4807, 0.5977], ["O", 0.5257, 0.0285, 0.6778], ["Al", 0.4732, 0.0648, 0.6489], ["Al", 0.8248, 0.9907, 0.6041], ["O", 0.4721, 0.1427, 0.9177], ["Al", 0.9823, 0.6478, 0.9535], ["Ba", 0.7792, 0.0906, 0.7563], ["O", 0.6779, 0.8619, 0.965], ["O", 0.5429, 0.9612, 0.7293], ["Ba", 0.7324, 0.836, 0.8149], ["O", 0.9856, 0.4899, 0.5856], ["O", 0.4952, 0.6275, 0.7987], ["O", 0.2566, 0.5771, 0.7271], ["O", 0.9771, 0.0053, 0.5863], ["O", 0.3635, 0.1671, 0.588], ["O", 0.5378, 0.8405, 0.844], ["Al", 0.2101, 0.0612, 0.6619], ["O", 0.8159, 0.6143, 0.7624], ["O", 0.9964, 0.3534, 0.9187], ["Ba", 0.4975, 0.9743, 0.8818], ["O", 0.2118, 0.5017, 0.7804], ["O", 0.6446, 0.0099, 0.8002], ["O", 0.3446, 0.1438, 0.9642], ["O", 0.7092, 0.586, 0.8336], ["O", 0.4922, 0.4924, 0.9616], ["O", 0.4884, 0.7813, 0.6268], ["Ba", 0.4865, 0.1537, 0.717], ["Ba", 0.2418, 0.6339, 0.9235], ["O", 0.796, 0.1312, 0.5876], ["O", 0.5083, 0.0047, 0.9639], ["Ba", 0.5381, 0.3851, 0.6239], ["O", 0.7645, 0.3505, 0.7283], ["O", 0.8414, 0.66, 0.9649], ["O", 0.6499, 0.3056, 0.9622], ["O", 0.2792, 0.5528, 0.6594], ["O", 0.7529, 0.3528, 0.7836], ["O", 0.9308, 0.778, 0.8705], ["Ba", 0.752, 0.3615, 0.9094], ["Al", 0.5298, 0.8614, 0.9523], ["O", 0.3488, 0.7766, 0.7996], ["Ba", 0.8635, 0.0791, 0.9112], ["Ba", 0.7083, 0.2282, 0.8285], ["Al", 0.1348, 0.4747, 0.751], ["O", 0.7912, 0.8645, 0.7659], ["O", 0.6686, 0.5317, 0.8888], ["Ba", 0.1994, 0.3658, 0.6959], ["Ba", 0.7688, 0.7917, 0.6825], ["Al", 0.2709, 0.0128, 0.605], ["O", 0.1167, 0.8835, 0.6726], ["Al", 0.4171, 0.8505, 0.6049], ["O", 0.9579, 0.1375, 0.6266], ["O", 0.77, 0.0211, 0.6932], ["O", 0.1665, 0.1154, 0.6915]]}, "definitions": "The barrier for holes is the channel's valence edge less the insulator's, and that for electrons is the insulator's conduction edge less the channel's. By our own rule, the glass's valence edge passes over one filled level for every 20 anions, which in oxides usually puts it 0.2 to 0.7 eV under the highest, and with nitrogen can put it further. Its conduction edge passes over up to as many empty levels that are spread over fewer than ten atoms.", "run_times": ["r²SCAN and HSE06 on the channel's crystal (4 atoms): 11 s on 16 vCPUs (Intel Xeon).", "melt, quench and vibrations of the glass with PET-MAD, 6 runs (108 atoms): 2,791 to 3,076 s each on 4 vCPUs (AMD EPYC).", "r²SCAN relaxation of the glass in the DFT code, 6 runs (108 atoms): 156 to 1,293 s each on 16 vCPUs (AMD EPYC, Intel Xeon).", "levels of the glass in the DFT code, once with HSE06 and twice with dielectric-dependent PBE0, 6 runs (108 atoms): 213 to 535 s each on 16 vCPUs (AMD EPYC, Intel Xeon).", "melt and quench of the insulator on the channel with PET-MAD, 10 runs (285 atoms): 631 to 1,203 s each on 16 vCPUs (AMD EPYC, Intel Xeon).", "r²SCAN relaxation of the stack in the DFT code, 10 runs (375 atoms): 346 to 986 s each on 16 vCPUs (AMD EPYC, Intel Xeon)."]}